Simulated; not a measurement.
{"formula": "MnSnF6", "space_group": "R-3", "property": "magnetocrystalline anisotropy and orbital moments", "method": {"name": "r²SCAN with spin–orbit coupling, in the projected form, by second variation", "program": "dft", "known_error": "On insulators with first-row d³ or high-spin d⁵ ions in our tests, it missed the measured anisotropy by up to 0.35 meV per magnetic atom. On eight of those in the DFT code, second variation missed by up to 0.13 meV, which was half of that crystal's measured value, and gave the wrong sign for one with a tiny anisotropy. r²SCAN has no unique form for spins that can tilt. On 60 random magnets with small cells, in the DFT code but with older PAW data and coarser k-meshes, the spin–orbit part in its multicollinear form, which we trust less, differed from the projected form's by a median of 21%, and had the other sign for 6. In the projected form, second variation came within 10% of self-consistent runs for 56 of the 58 of those that had both."}, "notes": ["These values belong to the calculated collinear order, which may well not be the real one, and another order would have others.", "Spin–orbit coupling is added to the collinear state by second variation. In r²SCAN the spin moments within atomic spheres are Mn ±4.26 μB. This calculation leaves out the U, so its moments and gap differ from the ground state's. Without spin–orbit coupling, and on a rough k-mesh, the gap is about 2.3 eV.", "The anisotropy is for 0 K, and includes the dipolar energy.", "The remaining notes are on the crystal's structure and ground state.", "In our tests on five chlorides and bromides, the gap in r²SCAN with a U was up to 1.5 eV too narrow. We have tested no fluoride, whose gap may be several eV too narrow.", "r²SCAN+U can choose the wrong magnetic order, or give one to a crystal that really has none."], "structure": {"cell": {"a": 5.292, "c": 14.322}, "sites": [["Mn", "3a", 0, 0, 0], ["Sn", "3b", 0, 0, 0.5], ["F", "18f", 0.0119, 0.3845, 0.2468]], "relaxed_in": "r²SCAN+U (U = 1.7 eV on Mn)", "starting_structure": "a calculated one from the Open Quantum Materials Database"}, "values": {"anisotropy_constant_MJ_per_m3": 0.013, "anisotropy_energy_meV_per_magnetic_atom": 0.009, "easy_axis": "[1 −0.01 0]", "hard_axis": "[0.51 1 0.21]", "direction_is_clear_of_the_known_error": false}, "ground_state": {"method": "r²SCAN+U", "program": "dft", "energy_above_hull_meV_per_atom": 0, "magnetic_order": "antiferromagnetic"}, "notes_on_the_results": {"notes": ["In the calculated order, spins are opposed in 2/3 of the Mn–Mn pairs at 5.29 Å and in 2/3 at 5.67 Å. The real crystal's pattern can be another.", "The easiest direction comes out as [1 −0.01 0]. Spins along [0.52 1 −0.49] cost 0.0090 meV per magnetic atom more, and along [0.51 1 0.21], the hardest, 0.0436. The barrier between the first two is K = 0.0125 MJ/m³. K is less than semilocal functionals usually miss by in an insulator, so which direction is easier isn't settled.", "In meV per magnetic atom, the energy along [0.52 1 −0.49] less that along [1 −0.01 0] is made of +0.0033 from spin–orbit coupling in second variation and +0.0057 from the dipolar fields between the atoms (without a sample's shape). Half the change in each element's spin–orbit energy is Mn +0.0005, Sn +0.0016, F +0.0011. That splits what two elements cause together equally between them, and would add up to the first part if second order were exact.", "Orbital moments projected on orthogonalised (Löwdin) atomic orbitals are all under 0.002 μB.", "The dipolar part is summed over the spin density of the run without spin–orbit coupling. It leaves out each atom's field on itself, taking an atom to be all the points that lie nearest to it. With touching spheres as the atoms, it would be +0.0070 meV per magnetic atom, in place of +0.0057.", "In its projected form, r²SCAN sees the spin density only along the direction that is being tested, so a tilt of the spins away from that direction has no exchange field.", "The finest k-mesh has 384 points, with a smearing of 0.05 eV. The directions are compared by their free energies at that smearing. The PAW data and the cutoff, of 627 eV, are the defaults of the DFT code.", "The remaining notes are on the crystal's structure and ground state.", "The crystal's relaxation began in space group P-1 with 8 atoms in the primitive cell, and ended within 0.03 Å of the higher symmetry of space group R-3."]}, "run_times": {"this_property": ["r²SCAN single point (16 atoms, 48 k-points, spin-polarised): 30 s on 4 vCPUs (Intel Xeon).", "NumPy and SciPy, dipolar sum over the spin density: 12 s on 4 vCPUs (Intel Xeon).", "r²SCAN single point with force-theorem magnetic anisotropy, continued from the converged state, 2 runs (16 atoms, 48 k-points, spin-polarised): 2.5 min and 7.8 min (384-point k-mesh for the non-self-consistent bands) on 4 vCPUs (Intel Xeon).", "Together these used 44 vCPU-minutes."]}}